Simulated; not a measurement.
{"material": "amorphous Zr₁O₁.₄₅N₀.₃₆ on GaN", "family": "amorphous insulators on GaN and silicon carbide", "design": {"channel": "GaN", "host": "Zr", "guest": "Zr", "share": 0.4, "nitrogen": 0.2}, "what": "one cell of amorphous Zr₁O₁.₄₅N₀.₃₆", "formula": "Zr36N14O51", "method": "Quenched from the melt with the learned potential PET-MAD, which also gave the vibrations, and relaxed with its cell in r²SCAN (our DFT code). The gap with vibrations is from one snapshot, so its difference from the gap at rest is noisy. A gap is at Γ. It passes over one filled level for every 20 anions, and up to as many empty ones that are spread over fewer than ten atoms. The optical permittivity is from r²SCAN in VASP.", "check_against_measurements": {"summary": "Barriers for holes were compared with 18 photoemission values from three groups, mostly of simple oxides on GaN. A change of insulator within one group's values was 0.63 eV off, against 1.03 eV for predicting no change, but among the metal oxides alone it was hardly better than predicting no change. Barriers for electrons failed the same check (1.6 eV off, no better than no change), and oxynitrides, the interface's own dipole and the other properties are unchecked.", "properties": {"barrier for holes": {"bar": "missed, with an error in a change of 0.63 eV, where 0.5 was allowed and predicting no change gives 1.03", "least_change_taken_as_resolved": "0.65 eV"}}, "failed": {"barrier for electrons": "an error in a change of 1.63 eV, against a bar of 0.50 and 1.60 for predicting no change"}}, "known_limit": "Against 12 measured cases on GaN and SiC, ten of this method's conduction edges were within about 0.8 eV, as often high as low. MgO's was about 3 eV too low, and that of an oxide of Al and Ti 1.5 eV too high. So a change in the barrier for electrons between insulators was no better than predicting none.", "caveats": ["By our own rule, a cell is partly crystallised if its cations' strongest Bragg peak is over half a perfect crystal's. Glassy ones have 0.15 to 0.4 of it, and some lie between.", "The hybrid's gaps of these glasses can miss those of real films by about 2 eV either way. Silica's is 9.9 eV against a measured 8.9 (Afanas'ev and Stesmans, 2000), and MgO's barriers on GaN are 2.3 eV for holes and 0.1 for electrons, against a measured 1.2 and 2.8 (Supardan and colleagues, 2019)."], "quench_ps": 13.8, "partly_crystallised": false, "density_g_cm3": 5.479, "optical_permittivity_zz": 5.296, "gap_ev": {"r2scan": 3.25, "hse06": 4.096, "dielectric_dependent_pbe0": 4.349, "dielectric_dependent_pbe0_with_vibrations": 4.203}, "cations": {"Zr": {"anions_around": 6.472, "median_bond_angstrom": 2.149}}, "largest_force_left_ev_angstrom": 0.037, "structure_from_learned_potential": {"lattice_angstrom": [[10.921, 0.0, 0.0], [0.0, 10.921, 0.0], [0.0, 0.0, 10.921]], "sites_fractional": [["O", 0.5425, 0.2546, 0.1046], ["O", 0.4839, 0.0537, 0.2476], ["O", 0.0952, 0.4453, 0.316], ["N", 0.911, 0.0479, 0.4871], ["Zr", 0.3177, 0.6842, 0.1717], ["Zr", 0.534, 0.8211, 0.7122], ["N", 0.7526, 0.0703, 0.978], ["Zr", 0.5058, 0.4007, 0.9827], ["O", 0.5975, 0.2628, 0.8505], ["O", 0.1643, 0.4283, 0.7035], ["Zr", 0.0473, 0.4094, 0.8554], ["O", 0.3446, 0.7734, 0.3397], ["Zr", 0.797, 0.5392, 0.9748], ["O", 0.1763, 0.7072, 0.8211], ["N", 0.4678, 0.7732, 0.8818], ["Zr", 0.0621, 0.6738, 0.9864], ["Zr", 0.6137, 0.0832, 0.8489], ["Zr", 0.0831, 0.9273, 0.1522], ["N", 0.4232, 0.8346, 0.1147], ["Zr", 0.3206, 0.4367, 0.3902], ["O", 0.9613, 0.8045, 0.8758], ["Zr", 0.1812, 0.4223, 0.122], ["Zr", 0.3785, 0.175, 0.1358], ["Zr", 0.3679, 0.9224, 0.951], ["O", 0.5343, 0.6657, 0.2412], ["O", 0.0316, 0.2263, 0.8067], ["O", 0.9282, 0.5457, 0.109], ["O", 0.7322, 0.3656, 0.3743], ["N", 0.6699, 0.1308, 0.4413], ["N", 0.9811, 0.2807, 0.4742], ["Zr", 0.0567, 0.4414, 0.5355], ["N", 0.0054, 0.797, 0.3357], ["N", 0.9339, 0.8093, 0.114], ["Zr", 0.5654, 0.7121, 0.0443], ["N", 0.6635, 0.8745, 0.1545], ["O", 0.7694, 0.2389, 0.1708], ["O", 0.2725, 0.1764, 0.7679], ["O", 0.6793, 0.696, 0.6685], ["O", 0.9347, 0.8051, 0.5976], ["N", 0.0011, 0.0335, 0.0188], ["Zr", 0.3238, 0.3258, 0.673], ["Zr", 0.9768, 0.1679, 0.6332], ["Zr", 0.5715, 0.2833, 0.4759], ["Zr", 0.3167, 0.7366, 0.5224], ["O", 0.7359, 0.7182, 0.9602], ["O", 0.7184, 0.8482, 0.4424], ["O", 0.941, 0.5736, 0.4771], ["Zr", 0.5076, 0.8676, 0.2728], ["O", 0.1535, 0.101, 0.5423], ["Zr", 0.9862, 0.6074, 0.2847], ["Zr", 0.3133, 0.0268, 0.6411], ["O", 0.2713, 0.2668, 0.265], ["O", 0.2271, 0.9464, 0.8162], ["O", 0.1417, 0.0167, 0.3111], ["O", 0.4193, 0.4393, 0.7999], ["O", 0.4392, 0.8948, 0.561], ["O", 0.1968, 0.8154, 0.0516], ["O", 0.6528, 0.3659, 0.618], ["Zr", 0.07, 0.8338, 0.73], ["Zr", 0.6549, 0.0874, 0.1414], ["O", 0.9253, 0.3901, 0.6832], ["O", 0.5016, 0.0507, 0.0006], ["O", 0.6383, 0.5762, 0.4788], ["Zr", 0.0542, 0.9226, 0.4607], ["O", 0.4526, 0.9943, 0.778], ["O", 0.7933, 0.649, 0.307], ["O", 0.5009, 0.3909, 0.3362], ["O", 0.6682, 0.4926, 0.8285], ["Zr", 0.8363, 0.2067, 0.3538], ["Zr", 0.7954, 0.6916, 0.518], ["O", 0.8531, 0.3501, 0.9344], ["O", 0.4334, 0.4275, 0.552], ["O", 0.6493, 0.5025, 0.0917], ["O", 0.323, 0.5061, 0.2228], ["O", 0.6803, 0.947, 0.7271], ["Zr", 0.1312, 0.0952, 0.8879], ["O", 0.1354, 0.6283, 0.1672], ["N", 0.1939, 0.8602, 0.5799], ["Zr", 0.3373, 0.6118, 0.8489], ["N", 0.1737, 0.516, 0.9582], ["Zr", 0.9124, 0.2016, 0.0613], ["O", 0.2189, 0.3261, 0.5003], ["O", 0.2555, 0.0656, 0.042], ["O", 0.9474, 0.5683, 0.8655], ["O", 0.3358, 0.3298, 0.0337], ["O", 0.229, 0.5756, 0.4797], ["Zr", 0.6446, 0.5149, 0.2972], ["Zr", 0.8173, 0.8501, 0.2674], ["Zr", 0.1273, 0.1999, 0.3727], ["Zr", 0.5662, 0.5363, 0.6553], ["O", 0.9956, 0.2066, 0.2366], ["Zr", 0.8392, 0.8909, 0.9788], ["O", 0.022, 0.012, 0.7409], ["O", 0.8197, 0.0329, 0.2477], ["N", 0.4218, 0.6616, 0.666], ["O", 0.4204, 0.1828, 0.5743], ["O", 0.7906, 0.1585, 0.6928], ["Zr", 0.7449, 0.0088, 0.5538], ["O", 0.0776, 0.296, 0.0211], ["Zr", 0.7621, 0.332, 0.7633], ["N", 0.4249, 0.5786, 0.0151]]}, "structure_after_r2scan": {"lattice_angstrom": [[10.895, -0.018, 0.033], [-0.018, 10.992, -0.045], [0.033, -0.045, 10.873]], "sites_fractional": [["O", 0.5445, 0.2542, 0.102], ["O", 0.4812, 0.0566, 0.2482], ["O", 0.095, 0.448, 0.3169], ["N", 0.9096, 0.0493, 0.4891], ["Zr", 0.3166, 0.6832, 0.171], ["Zr", 0.535, 0.82, 0.7109], ["N", 0.7527, 0.0702, 0.9781], ["Zr", 0.5072, 0.4008, 0.9829], ["O", 0.5965, 0.2616, 0.8507], ["O", 0.1637, 0.4246, 0.7037], ["Zr", 0.046, 0.4078, 0.8558], ["O", 0.3447, 0.7708, 0.339], ["Zr", 0.7965, 0.5392, 0.9765], ["O", 0.1762, 0.7046, 0.8186], ["N", 0.467, 0.7744, 0.8807], ["Zr", 0.0611, 0.6742, 0.9859], ["Zr", 0.6151, 0.0831, 0.8483], ["Zr", 0.0824, 0.9279, 0.1526], ["N", 0.4211, 0.8344, 0.1147], ["Zr", 0.3208, 0.4369, 0.3893], ["O", 0.961, 0.8022, 0.8741], ["Zr", 0.1794, 0.4229, 0.1242], ["Zr", 0.3791, 0.1774, 0.1324], ["Zr", 0.3667, 0.9229, 0.9511], ["O", 0.5366, 0.6667, 0.241], ["O", 0.0206, 0.2217, 0.8145], ["O", 0.9266, 0.5492, 0.1106], ["O", 0.7311, 0.3647, 0.3745], ["N", 0.6689, 0.1315, 0.438], ["N", 0.9826, 0.279, 0.4737], ["Zr", 0.0563, 0.441, 0.5342], ["N", 0.0061, 0.8, 0.3346], ["N", 0.9331, 0.8095, 0.1138], ["Zr", 0.5642, 0.714, 0.0439], ["N", 0.6608, 0.8775, 0.1575], ["O", 0.7711, 0.2378, 0.1721], ["O", 0.2682, 0.1764, 0.7668], ["O", 0.6802, 0.6941, 0.6714], ["O", 0.9387, 0.8039, 0.5969], ["N", 0.0001, 0.0308, 0.0175], ["Zr", 0.3239, 0.3238, 0.6715], ["Zr", 0.9782, 0.1685, 0.6345], ["Zr", 0.5752, 0.2878, 0.471], ["Zr", 0.3169, 0.7355, 0.5226], ["O", 0.7366, 0.7177, 0.963], ["O", 0.7216, 0.8487, 0.4466], ["O", 0.9428, 0.5747, 0.4799], ["Zr", 0.5014, 0.8733, 0.2734], ["O", 0.1539, 0.1013, 0.5427], ["Zr", 0.9869, 0.6107, 0.2862], ["Zr", 0.3162, 0.0273, 0.6395], ["O", 0.2711, 0.2691, 0.2637], ["O", 0.2266, 0.9447, 0.8158], ["O", 0.1434, 0.0153, 0.3122], ["O", 0.4196, 0.4396, 0.7986], ["O", 0.4423, 0.892, 0.5574], ["O", 0.1955, 0.8157, 0.0504], ["O", 0.6537, 0.3666, 0.6183], ["Zr", 0.0726, 0.8332, 0.7306], ["Zr", 0.6549, 0.0877, 0.143], ["O", 0.9263, 0.3853, 0.6836], ["O", 0.5015, 0.0505, 0.0004], ["O", 0.6384, 0.5758, 0.4797], ["Zr", 0.0541, 0.9228, 0.4625], ["O", 0.4529, 0.9938, 0.7766], ["O", 0.7945, 0.6511, 0.3111], ["O", 0.5015, 0.3947, 0.332], ["O", 0.6682, 0.4913, 0.8304], ["Zr", 0.8374, 0.2066, 0.3535], ["Zr", 0.7969, 0.6929, 0.5202], ["O", 0.8515, 0.3523, 0.936], ["O", 0.4343, 0.4255, 0.5504], ["O", 0.6483, 0.501, 0.0923], ["O", 0.3229, 0.507, 0.2221], ["O", 0.6824, 0.9447, 0.7287], ["Zr", 0.1297, 0.093, 0.8861], ["O", 0.1347, 0.6297, 0.1678], ["N", 0.1963, 0.8619, 0.5779], ["Zr", 0.3367, 0.6105, 0.8481], ["N", 0.1738, 0.5163, 0.9596], ["Zr", 0.9126, 0.2, 0.0597], ["O", 0.2198, 0.3255, 0.4987], ["O", 0.2556, 0.0667, 0.04], ["O", 0.9485, 0.5665, 0.8662], ["O", 0.3374, 0.3314, 0.0338], ["O", 0.229, 0.5745, 0.4825], ["Zr", 0.6435, 0.5193, 0.2969], ["Zr", 0.8141, 0.8505, 0.267], ["Zr", 0.1293, 0.1976, 0.3722], ["Zr", 0.5677, 0.5355, 0.6559], ["O", 0.9984, 0.2035, 0.2354], ["Zr", 0.8401, 0.891, 0.978], ["O", 0.0234, 0.0114, 0.7379], ["O", 0.8222, 0.0319, 0.2461], ["N", 0.4227, 0.6603, 0.6653], ["O", 0.419, 0.1806, 0.5743], ["O", 0.7872, 0.1583, 0.6939], ["Zr", 0.7426, 0.0123, 0.5538], ["O", 0.0773, 0.2984, 0.0227], ["Zr", 0.7606, 0.3312, 0.7649], ["N", 0.4255, 0.5802, 0.0147]]}, "run_times": ["r²SCAN and HSE06 on the channel's crystal in our DFT code (4 atoms): 11 s on 16 vCPUs (Intel Xeon).", "melt, quench and vibrations of the glass with PET-MAD, 6 runs (101 atoms): 2,112 to 2,162 s each on 4 vCPUs (AMD EPYC).", "r²SCAN relaxation of the glass in our DFT code, 6 runs (101 atoms): 88 to 740 s each on 16 vCPUs (AMD EPYC).", "levels of the glass in our DFT code, once with HSE06 and twice with dielectric-dependent PBE0, 6 runs (101 atoms): 194 to 850 s each on 16 vCPUs (AMD EPYC, Intel Xeon).", "melt and quench of the insulator on the channel with PET-MAD, 10 runs (283 atoms): 1,457 to 4,417 s each on 16 vCPUs (AMD EPYC).", "r²SCAN relaxation of the stack in our DFT code, 10 runs (373 atoms): 389 to 956 s each on 16 vCPUs (AMD EPYC, Intel Xeon)."]}